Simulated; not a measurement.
{"property": "migration barrier of a dopant or an impurity", "host": "BN", "host_structure": "hexagonal", "guest": "O", "defect": "interstitial O", "charge": -2, "unpaired_electrons": 0, "choice_of_charge": "A rough first look in r²SCAN tried the charges +2, 0 and −2, and set aside +2, for which it had no lowest form that held its carriers. This one was taken as the lowest of the rest over part of the gap. It needn't be the stable one at a given Fermi level.", "definition": "The highest point of the lowest path that was found on which the guest can travel without end in at least one direction, counted from the defect's lowest form (a form is a relaxed local minimum), at a fixed charge and spin. As for diffusion in equilibrium, the path needn't pass through that form, though a guest that starts there has to get out of it first. The guest may take a host atom's site while that atom stays beside it (within 3.3 Å for the lowest form, unless the path has a lower one, and about 4.7 Å on the way, or 0.3 Å more in the larger cell). It leaves out the energy to form the defect, and any trapping at others.", "method": "Plane-wave PAW DFT in our DFT code, on the host's measured lattice (Wyckoff, Crystal Structures, volume 1, 1963), with the supercell fixed and all atoms free, but for one far atom in each layer, whose two coordinates along the layer were fixed to keep the layers in register. Forms were relaxed from many starts and joined by climbing-image elastic bands, in r²SCAN at 420 eV, in 128 sites with one mean-value k-point. The search then went on from its low forms and hops in 432 sites with the Γ point. In all it took 114 relaxations and 71 bands in r²SCAN. r²SCAN's barrier is from single points on the deciding structures, at 520 eV with one mean-value k-point. HSE06's adds to each of those the change from r²SCAN to HSE06 in the 128-site cell, where both relaxed the forms and the bands. HSE06 had no search of its own. The barrier has no spin polarisation. Single points at 420 eV, with the searches' k-points, then tested the lowest form and the highest saddle against r²SCAN's triplet and, if that lay under 2.5 eV above, against a start with opposite spins. Warnings about magnetism can come from those. A charged cell has a uniform background, and no correction, which would nearly cancel in a barrier. There is no zero-point, thermal, spin–orbit or added dispersion term.", "known_errors": "Against measured barriers of interstitials, r²SCAN missed 13 in covalent semiconductors, mostly silicon, by 0.11 eV on average (at worst 0.75 too low); 5 of H, Li and He in TiO₂, SnO₂ and In₂O₃ by 0.42 eV on average (at worst 1.15 too low); and 10 loosely measured ones, most in nitrides, by 0.43 eV on average (at worst 1.15 too low). HSE06 did about as well. None was of a halogen or in HfO₂, ZrO₂ or Al₂O₃, and a measured barrier can include trapping or be along a harder direction. The search can miss a lower form or path. A second one, with other random starts and twice the effort, moved 3 of 97 barriers by over 0.1 eV. VASP, on the same structures, came within 0.02 eV of 18 r²SCAN barriers of closed-shell defects in hosts with a gap, on average, and 0.11 at worst.", "migration_barrier_eV": {"r2SCAN": 0.25, "HSE06": 0.34}, "r2SCAN_barrier_is_for_travel": "within the (0 0 1) plane", "directions": {"about": "These are r²SCAN's as relaxed, and those by extent count from form A. Directions and planes are in the conventional cell, and stand for their equivalents, which together may span more dimensions than one path does. All but the lowest had a lighter search, and so are upper bounds.", "r2SCAN_barriers_by_extent_of_travel_eV": {"within the (0 0 1) plane": 0.25}}, "path": {"about": "Structures and energies here are r²SCAN's as relaxed, before the final single points, and energies count from form A. A letter stands for all of a form's copies by symmetry, and a hop may be taken either way. Up to five of the lowest forms are listed, with those on the path. Other atoms than those named may lie well off their sites. A hop's end can differ from its form's energy, since with few k-points the copies do, and since nearly alike structures count as one form.", "forms": {"A": {"r2SCAN_energy_eV": 0.0, "is": "O between the sites. Nearest to the guest are 3 B at 1.55 to 1.62 Å."}, "B": {"r2SCAN_energy_eV": 0.12, "is": "O between the sites. Nearest to the guest are 2 B at 1.42 to 1.43 Å."}, "C": {"r2SCAN_energy_eV": 1.48, "is": "O on a site of N, with a displaced N atom 2.7 Å from it. Nearest to the guest are 2 B at 1.44 Å and 1 B at 1.74 Å."}, "D": {"r2SCAN_energy_eV": 1.52, "is": "O on a site of N, with a displaced N atom 2.6 Å from it. Nearest to the guest are 2 B at 1.42 Å and 1 B at 1.79 Å."}}, "hops": [{"hop": 1, "between": ["B", "A"], "largest_moves": "O by 0.9 Å and B by 0.8 Å", "r2SCAN_energies_along_it_eV": [0.19, 0.13, 0.25, 0.11, 0.04], "is_the_highest": true}], "a_sequence_of_hops_that_repeats": [1, 1], "at_the_highest_saddle": "Nearest to the guest are 2 B at 1.45 to 1.46 Å."}, "r2SCAN_as_relaxed_by_sites_in_the_supercell_eV": {"128": 0.19, "432": 0.25, "128, for the larger cell's form and saddle": 0.2}, "structures": {"about": "The cells are the host's measured ones. The atoms are those within 4.5 Å of the guest, in Å from it, as r²SCAN relaxed them. The saddle needn't lie beside the lowest form.", "space_group": "P6_3/mmc (194)", "conventional_cell_ang": [[2.504, 0.0, 0.0], [-1.252, 2.169, 0.0], [0.0, 0.0, 6.661]], "supercell_ang": [[15.024, 0.0, 0.0], [-7.512, 13.011, 0.0], [0.0, 0.0, 19.983]], "lowest_form": ["O 0.00 0.00 0.00", "B -0.17 0.10 1.54", "B -0.24 -1.12 -1.14", "B 0.85 0.77 -1.14", "N -0.28 0.16 -2.11", "B -1.51 0.87 -1.60", "N 1.05 0.86 2.03", "N -0.22 -1.34 2.03", "N -1.48 0.85 1.86", "N 1.00 -2.00 -1.21", "N 2.23 0.14 -1.21", "N -1.50 -1.97 -1.11", "N 0.96 2.29 -1.11", "B 2.25 -1.30 -1.21", "N -1.52 2.31 -1.38", "N -2.76 0.16 -1.38", "B 2.27 0.14 2.10", "B 1.02 -2.04 2.10", "B 1.03 2.28 2.08", "B -1.46 -2.04 2.08", "B -0.26 3.03 -1.23", "B -2.75 -1.28 -1.23", "B -1.47 2.27 1.99", "B -2.70 0.14 1.99", "N 2.28 -1.32 2.10", "N -0.22 3.02 2.05", "N -2.72 -1.32 2.05", "B 0.99 -3.42 -1.18", "B 3.46 0.85 -1.18", "B -0.23 0.13 -3.76", "B -1.50 -3.41 -1.12", "B 2.21 3.00 -1.12", "N 3.51 -2.03 -1.20", "N 3.54 0.85 2.18", "N 1.03 -3.49 2.18", "B -2.76 3.04 -1.28", "B -4.01 0.88 -1.28", "N -0.26 -4.17 -1.14", "N 3.48 2.31 -1.14", "N 2.29 3.02 2.17", "N -1.48 -3.49 2.17", "N -0.23 -1.33 -4.22", "N 1.03 0.87 -4.22"], "highest_saddle": ["O 0.00 0.00 0.00", "B 0.00 0.21 1.43", "B 0.00 -0.87 -1.17", "N 0.00 0.38 -2.22", "N 0.00 -1.18 2.09", "B -1.22 1.08 -1.80", "B 1.22 1.08 -1.80", "N -1.26 1.03 1.82", "N 1.26 1.03 1.82", "N -1.25 -1.77 -1.34", "N 1.25 -1.77 -1.34", "N -2.49 0.37 -1.62", "N 2.49 0.37 -1.62", "B -1.23 -1.87 2.03", "B 1.23 -1.87 2.03", "B -2.49 -1.08 -1.47", "B 2.49 -1.08 -1.47", "B -2.49 0.31 1.90", "B 2.49 0.31 1.90", "N -1.25 2.54 -1.66", "N 1.25 2.54 -1.66", "B -1.25 2.44 1.84", "B 1.25 2.44 1.84", "N -2.50 -1.14 1.95", "N 2.50 -1.14 1.95", "B 0.00 3.26 -1.61", "N 0.00 3.19 1.82", "B -1.24 -3.20 -1.35", "B 1.24 -3.20 -1.35", "N -1.26 -3.33 2.05", "N 1.26 -3.33 2.05", "N 0.00 -3.95 -1.33", "B -3.74 1.08 -1.53", "B 3.74 1.08 -1.53", "N -3.76 1.03 1.92", "N 3.76 1.03 1.92", "B -2.50 3.25 -1.54", "B 2.50 3.25 -1.54", "B 0.00 0.33 -4.37", "N -3.76 -1.80 -1.45", "N 3.76 -1.80 -1.45", "N -2.50 3.20 1.89", "N 2.51 3.20 1.89"]}, "warnings_in_any_run_including_those_set_aside": {"cutoff_below_recommended": "The cutoff of 420 eV is below the recommended 500 eV.", "lost_moment": "An atom or the cell lost its initial magnetic moment.", "barrier_in_doubt": "The path is highest at an end point, so it has no barrier, to the accuracy of force_tolerance.", "neb_end_point": "The last end point has a residual force of 0.472 eV/Å, so the barrier from this end point is underestimated."}, "run_times": ["a first look at one charge, with several r²SCAN relaxations side by side, in our DFT code (129 atoms): 252 s on 16 vCPUs (AMD EPYC).", "a stretch of the search, which is many r²SCAN relaxations and elastic bands, in our DFT code, 3 runs (129 to 433 atoms): 660 to 6,390 s each on 16 vCPUs (AMD EPYC).", "r²SCAN single point, in our DFT code, 2 runs (129 atoms): 17 to 18 s each on 16 vCPUs (AMD EPYC).", "r²SCAN single point, at the higher cutoff and on the finer mesh, in our DFT code, 3 runs (433 atoms): 81 to 115 s each on 16 vCPUs (AMD EPYC).", "relaxations in r²SCAN and then in HSE06, in our DFT code, 2 runs (129 atoms): 67 to 69 s each on 16 vCPUs (AMD EPYC).", "elastic bands in r²SCAN and then in HSE06, with their ends' relaxations, in our DFT code (129 atoms): 320 s on 16 vCPUs (AMD EPYC).", "HSE06 single point, in our DFT code (129 atoms): 75 s on 16 vCPUs (Intel Xeon).", "r²SCAN single points that test a closed shell against spin-polarised states, in our DFT code, 3 runs (129 to 433 atoms): 46 to 338 s each on 16 vCPUs (AMD EPYC, Intel Xeon)."]}